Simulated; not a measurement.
{"formula": "RbNaSiF6", "space_group": "P312", "property": "spin–orbit splittings at the band edges", "method": {"name": "r²SCAN with spin–orbit coupling", "program": "dft", "known_error": "In our tests on 11 semiconductors with no atom heavier than tellurium, r²SCAN's split-off energies were typically 5% under the measured ones (in Carrier and Wei, arXiv:cond-mat/0403409), while its gaps are usually too narrow, and its spin splittings have had only one test against measurement (Sakano et al., arXiv:1205.3005)."}, "notes": ["The bands, and so the gap, were made self-consistent with spin–orbit coupling, with no atom moved.", "Coordinates of k are in the reciprocal axes of the conventional cell.", "The remaining notes are on the crystal's structure and ground state.", "The gap of a halide in r²SCAN is typically 25 to 35% too narrow, by our tests."], "structure": {"cell": {"a": 5.483, "c": 5.667}, "sites": [["Rb", "1a", 0, 0, 0], ["Na", "1d", "1/3", "2/3", 0.5], ["Si", "1f", "2/3", "1/3", 0.5], ["F", "6l", 0.4169, 0.0764, 0.6724]], "relaxed_in": "r²SCAN", "starting_structure": "a calculated one from the Alexandria database"}, "values": {"r²SCAN_gap_without_the_coupling_eV": 7.69, "r²SCAN_gap_with_the_coupling_eV": 7.69, "valence_top_at": "near k = (0.48, 0.04, 0.06)", "conduction_bottom_at": "Γ", "valence_spin_splitting_meV": 2, "valence_spin_splitting_coefficient_α_eV_Å": "under 0.05", "conduction_spin_splitting_meV": 0, "conduction_spin_splitting_coefficient_α_eV_Å": "under 0.05"}, "ground_state": {"method": "r²SCAN", "program": "dft", "energy_above_hull_meV_per_atom": 27, "magnetic_order": "none"}, "notes_on_the_results": {"notes": ["Without the coupling, the valence edge at M has three levels within 72 meV. With it, the second pair of levels there lies 62 meV lower than the first, and the third 86 meV lower. The closest fit to one threefold level has a split-off energy of 32 meV. That doesn't count as a value, since unrelated levels can fit so small an energy by chance.", "Without the coupling, the conduction edge isn't a threefold level that lies clear of the other bands, so it gets no split-off energy.", "Spins at the valence edge: the band's two branches lie 2.0 meV apart. The edge lies 0.084 Å⁻¹ from M, where time reversal makes them meet, and under 1 meV higher than the band there. Near M they have no splitting that is linear in k, or one with a coefficient under 0.05 eV Å. The fit gives about 0.012, which is too small to be resolved here.", "Spins at the conduction edge: the band's two branches lie within 1 meV of each other. Near Γ they have no splitting that is linear in k, or one with a coefficient under 0.05 eV Å."]}, "run_times": {"this_property": ["r²SCAN+SOC single point with band energies (9 atoms, 81 k-points, with a search for the band edges over many further k-points): 16 s on 16 vCPUs (Intel Xeon)."]}}